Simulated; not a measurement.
{"formula": "ThCr4Al8", "space_group": "I4/mmm", "property": "electric field gradients and quadrupole couplings", "method": {"name": "r²SCAN", "program": "dft", "known_error": "In our tests on 74 crystals, none a known magnet or with a U, 83 quadrupole couplings lay typically 10% from the measured ones, but small ones can be far off, and in four salts with nearly degenerate d orbitals Fe's Mössbauer splittings were mostly 1.6 to 3 times too large."}, "notes": ["The gradients are for atoms at rest. Vzz is the tensor's principal value of largest size. A coupling is the size of eQVzz/h, for the isotope's tabulated quadrupole moment Q (Stone, IAEA, INDC(NDS)-0833, 2021). A site's number counts its element's sites in the structure's order.", "Spin–orbit coupling is left out, which can move the gradients at and beside Th. In our tests it moved some heavy elements' by next to nothing, and Bi's in Bi₂Se₃ by over half.", "We haven't compared a gradient at Th with measurement, so the known error doesn't cover it.", "The gradients are those of the magnetic state, whose order, uneven filling of the orbitals or slight distortion can give a site a gradient or an asymmetry that the structure's symmetry forbids. Where it makes a site's atoms differ, the largest is given. An NQR line leaves out the hyperfine field of that order, which would split it.", "The remaining notes are on the crystal's structure and ground state.", "r²SCAN puts the magnetic metals Cr, Fe and Co too low in energy beside many of their compounds, so one that has been made can seem unstable, most of all where that element is among its competing phases.", "r²SCAN can give a metal moments that are too large, or that the real one lacks, and can choose the wrong order."], "caution": "Some of these results are doubtful; see the notes after them.", "values": {"sites": {"Th": {"Vzz_1e21_V_per_m2": 24.0, "asymmetry": 0.0, "isotope": "229Th", "quadrupole_coupling_size_MHz": 1801, "highest_NQR_line_MHz": 540}, "Cr": {"Vzz_1e21_V_per_m2": -2.7, "asymmetry": 0.63, "isotope": "53Cr", "quadrupole_coupling_size_MHz": 9.79, "highest_NQR_line_MHz": 5.21}, "Al1": {"Vzz_1e21_V_per_m2": 1.98, "asymmetry": 0.19, "Vzz_axis": "along c", "isotope": "27Al", "quadrupole_coupling_size_MHz": 7.01, "highest_NQR_line_MHz": 2.09}, "Al2": {"Vzz_1e21_V_per_m2": 2.41, "asymmetry": 0.63, "Vzz_axis": "at right angles to c", "isotope": "27Al", "quadrupole_coupling_size_MHz": 8.55, "highest_NQR_line_MHz": 2.41}}}, "structure": {"cell": {"a": 9.096, "c": 5.186}, "sites": [["Th", "2a", 0, 0, 0], ["Cr", "8f", 0.25, 0.25, 0.25], ["Al", "8i", 0.3529, 0, 0], ["Al", "8j", 0.2753, 0.5, 0]], "relaxed_in": "r²SCAN", "starting_structure": "a calculated one from the Materials Project"}, "ground_state": {"method": "r²SCAN", "program": "dft", "energy_above_hull_meV_per_atom": 6, "magnetic_order": "antiferromagnetic"}, "notes_on_the_results": {"notes": ["By Löwdin's projections, Al1's p orbital along the axis of Vzz holds 0.65 electrons, and the two across it 0.80 each on average; Al2's p orbital along the axis of Vzz holds 0.67 electrons, and the two across it 0.82 each on average. These counts move charge from anions to cations, so they compare only between sites with like neighbours, and to about 0.03 electron. In our tests an imbalance of under 0.2 electron followed the gradient poorly.", "At Th and Cr, a coarser mesh of k-points may change the gradient by up to a quarter, or by 0.04 × 10²¹ V/m² where it is small."]}, "run_times": {"this_property": ["r²SCAN single point with electric field gradients, 2 runs (26 atoms, spin-polarised): 21 s (128 k-points) and 25 s (250 k-points) on 16 vCPUs (AMD EPYC).", "r²SCAN single point (26 atoms, 250 k-points, spin-polarised): 26 s on 16 vCPUs (AMD EPYC).", "Together these used 19 vCPU-minutes."]}}